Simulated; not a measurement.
{"formula": "Co(VO)2(PO4)2", "space_group": "P2_1/c", "property": "refractive index and optical absorption", "method": {"name": "r²SCAN+U by independent particles, moved to HSE06's gap, without excitons, local fields, phonons or spin–orbit coupling", "program": "dft", "known_error": "We have no test on magnets, and in our tests on 54 other crystals with direct gaps over 1.2 eV, it missed the refractive index measured below the gap by 3% on average."}, "notes": ["In a magnet one shift for all transitions is crude, and those within an ion's own shell, which colour many such crystals, are missing.", "The onsets share the error of HSE06's gap. In our tests on 44 magnetic insulators of 3d metals, HSE06 missed the measured gap, mostly an edge of absorption, by 0.7 eV on average, and was usually too wide.", "The remaining notes are on the crystal's structure and ground state.", "In our tests on oxides, the gap in r²SCAN with a U missed measured ones by 0.5 eV on average, and was about as often too wide as too narrow.", "r²SCAN+U can choose the wrong magnetic order, or give one to a crystal that really has none."], "structure": {"cell": {"a": 7.289, "b": 7.304, "c": 7.356, "beta": 119.97}, "sites": [["Co", "2a", 0, 0, 0], ["V", "4e", 0.2623, 0.2228, 0.4611], ["P", "4e", 0.252, 0.6234, 0.249], ["O", "4e", 0.0538, 0.7489, 0.1452], ["O", "4e", 0.2274, 0.0027, 0.9058], ["O", "4e", 0.2358, 0.1609, 0.2328], ["O", "4e", 0.2658, 0.5083, 0.0849], ["O", "4e", 0.4406, 0.7512, 0.3601]], "relaxed_in": "r²SCAN+U (U = 2.3 eV on Co and 1 eV on V)", "starting_structure": "a calculated one from the Materials Project"}, "values": {"refractive_index_at_long_wavelengths": 1.91, "electronic_permittivity": 3.65, "refractive_index_at_589_nm": 1.96, "refractive_index_at_589_nm_by_polarisation": {"at 13° from a": 1.87, "along b": 1.88, "at 17° from c": 2.12}, "birefringence_at_long_wavelengths": 0.223, "birefringence_at_589_nm": 0.251, "abbe_number": 26, "onset_of_direct_absorption_at_1_per_μm_eV": 3.46, "onset_above_band_gap_eV": 0.09, "onset_of_direct_absorption_at_10_per_μm_eV": 4.68, "direct_absorption_at_589_nm_per_μm": 0, "efficiency_of_an_ideal_solar_cell_0.5_μm_thick_by_direct_absorption_percent": 1.3}, "ground_state": {"method": "r²SCAN+U", "program": "dft", "energy_above_hull_meV_per_atom": 0, "magnetic_order": "antiferromagnetic"}, "notes_on_the_results": {"notes": ["Every transition is moved up by 1.62 eV, which makes the least direct gap 3.38 eV, as in HSE06. That is also its band gap.", "The transition across r²SCAN+U's least direct gap is forbidden or nearly so: its Kane energy 2|p|²/m is under 0.01 eV. No transition at that point up to 3.0 eV higher has a mean Kane energy of 1 eV.", "Some polarisation reaches 1 per μm at 3.42 eV, and at 3.50 eV all of them do, a spread of 0.08 eV. The first polarisation lies at 47° from c and the last at 28° from a, 79° apart.", "Up to 10 eV, the mean ε₂, smoothed, has peaks of 0.28 at 3.6 eV and 3.4 at 7.0 eV."]}, "run_times": {"this_property": ["HSE06 single point with band energies (60 atoms, 12 k-points, bands at 8 k-points, spin-polarised): 5.0 min on 32 vCPUs (AMD EPYC).", "r²SCAN+U single point with independent-particle optics, 2 runs (60 atoms, 72 k-points, spin-polarised): 24 min (1 k-point for the optics, 140 empty bands) and 61 min (216 empty bands) on 16 vCPUs.", "Together these used 25 vCPU-hours."]}}